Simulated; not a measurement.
{"formula": "Ag2Te3", "space_group": "Fdd2", "property": "relaxed structure and formation energy", "method": {"name": "r²SCAN+rVV10", "program": "dft", "known_error": "On compounds with a large volume per atom in our tests, it missed measured formation enthalpies by 0.06 eV per atom and volumes by 1.7% on average. Its competing phases and elements may have used any of our builds. Put on one zero, their energies agreed within 0.13 meV per atom in nine of ten, but about one magnetic run in fifty ended in another state."}, "notes": ["The values with spin–orbit coupling rest on a further run, with no atom moved. All the others leave it out.", "The hull is built from a list of measured and predicted phases of these elements, in the same method. Most of those were relaxed by a learned potential and then loosely by DFT, which in a few left the potential's cell as it was.", "In our tests the cohesive energies of 22 transition metals missed by 0.4 eV per atom on average, and a compound carries its elements' errors in proportion.", "The states at the Fermi level are averaged over about 0.1 eV.", "A label such as Te1 counts that element's sites, in the structure's order.", "The formation energy is relative to fcc Ag and trigonal Te.", "Our list of phases has no other structure of this formula, so none was compared."], "structure": {"cell": {"a": 11.298, "b": 21.373, "c": 4.371}, "sites": [["Ag", "16b", 0.0769, 0.2275, 0], ["Te", "8a", 0, 0, 0.2751], ["Te", "16b", 0.0129, 0.3617, 0.9111]], "relaxed_in": "r²SCAN+rVV10", "before_relaxation": {"source": "a calculated one from the Alexandria database", "space_group": "Fdd2", "cell": {"a": 11.48, "b": 21.521, "c": 4.45}, "sites": [["Ag", "16b", 0.0773, 0.2241, 0], ["Te", "8a", 0, 0, 0.3032], ["Te", "16b", 0.0059, 0.3604, 0.9299]]}}, "values": {"formation_energy_eV_per_atom": 0.06, "energy_above_hull_meV_per_atom": 109, "cohesive_energy_eV_per_atom": 2.71, "band_gap_eV": 0.0, "states_at_fermi_level_per_eV_per_atom": 0.37, "unenhanced_sommerfeld_coefficient_mJ_per_K2_per_mol_of_atoms": 0.88, "density_g_per_cm3": 7.53, "volume_Å3_per_atom": 26.38, "magnetic_order": "none", "formation_energy_with_spin_orbit_eV_per_atom": 0.063, "band_gap_with_spin_orbit_eV": 0.0, "states_at_fermi_level_with_spin_orbit_per_eV_per_atom": 0.36, "dimensions_of_bonding": 3, "is_polar": true, "nearest_neighbours_Å": {"Ag–Te": 2.81}, "neighbours": {"Ag": "6 Te at 2.81 to 3.40 Å and 2 Ag at 2.95 Å [1 more Te at 3.73 Å]", "Te1": "4 Ag (2 at 2.89 and 2 at 3.05 Å) and 2 Te at 3.02 Å", "Te2": "4 Ag (2 at 2.81 to 2.98 and 2 at 3.36 to 3.40 Å) and 3 Te (1 at 3.02 and 2 at 3.08 Å)"}, "lowest_mixture_of_other_formulas": [{"formula": "Ag2Te", "space_group": "P2_1/c", "share_of_atoms": 0.6, "formation_energy_eV_per_atom": -0.081, "structure_is_from": "the Materials Project"}, {"formula": "Te", "share_of_atoms": 0.4}], "energy_above_that_mixture_meV_per_atom": 109}, "notes_on_the_results": {"notes": ["DFT reaches this structure both by itself and after a learned potential has taken the relaxation's first steps. No distortion of lower symmetry was looked for, except any that an order of spins or orbitals brings, so the crystal may be unstable against one.", "Through its 6 Te, Ag shares edges with 5 Ag, and corners with 8 Ag (Ag–Te–Ag 104 to 177°).", "No lower state came from starting with parallel spins."]}, "run_times": {"relaxation_and_ground_state": ["The learned potential PET-MAD, first guess at the structure, which DFT may not use (10 atoms): 25 s on 4 vCPUs (AMD EPYC).", "r²SCAN+rVV10 single point, 3 runs (10 atoms): from 9 s to 67 s (both of those: 48 k-points, spin-polarised) on 4 vCPUs, summing to 92 s.", "r²SCAN+rVV10 single point, 2 runs (10 atoms, 160 k-points, spin-polarised, light settings): 16 to 18 s each on 16 vCPUs (Intel Xeon).", "r²SCAN+rVV10 single point (10 atoms, 384 k-points): 3 s on one H100 GPU.", "r²SCAN+rVV10 relaxation, 2 runs (10 atoms): 23 s (81 k-points, 6 steps) and 43 s (160 k-points, 8 steps) on 4 vCPUs.", "r²SCAN+rVV10 single point with band energies (10 atoms, 160 k-points, bands at 186 k-points): 16 s on 16 vCPUs (AMD EPYC).", "r²SCAN+rVV10 single point with density of states (10 atoms, 120 k-points, 960-point k-mesh for the density of states): 42 s on 4 vCPUs (Intel Xeon 6975P-C).", "r²SCAN+rVV10+SOC single point with density of states (10 atoms, 120 k-points, 960-point k-mesh for the density of states): 56 s on 16 vCPUs (AMD EPYC).", "Together these used 43 vCPU-minutes and 3 s of an H100."]}}